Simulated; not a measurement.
{"formula": "GdSiBO5", "space_group": "P3_1", "property": "magnetic ground state among collinear orders", "method": {"name": "r²SCAN", "program": "dft", "known_error": "On compounds whose moments are Gd's in our tests, it told rightly whether a magnet has a net moment or is an antiferromagnet in 74 of 88, and gave a net moment to 14 of the 68 antiferromagnets. Its competing phases and elements may have used any of our builds. Put on one zero, their energies agreed within 0.13 meV per atom in nine of ten, but about one magnetic run in fifty ended in another state."}, "notes": ["The moments are spins alone, and a site's is that within a sphere whose radius is about 0.4 of its atom's shortest bond.", "The gap in r²SCAN is typically 20 to 30% too narrow, by our tests."], "caution": "Some of these results are doubtful; see the notes after them.", "values": {"magnetic_order": "ferromagnetic", "kind_of_order_is_decided_in_this_method": false, "net_moment_μB_per_formula_unit": 7.0, "magnetisation_T": 0.95, "site_moments_μB": {"Gd": 6.88}, "list_of_orders": [{"order": "parallel spins", "energy_meV_per_magnetic_atom": 0}, {"order": "spins opposed in 1/3 of the Gd–Gd pairs at 4.12 Å and 2/3 at 5.35 Å", "energy_meV_per_magnetic_atom": 0.1}, {"order": "spins opposed in 1/3 of the Gd–Gd pairs at 4.12 Å and 1/3 at 5.35 Å", "energy_meV_per_magnetic_atom": 0.1}, {"order": "spins opposed in 2/3 of the Gd–Gd pairs at 4.12 Å and 1/3 at 5.35 Å", "energy_meV_per_magnetic_atom": 0.1}, {"order": "spins opposed in all of the Gd–Gd pairs at 4.12 Å and all at 5.35 Å", "energy_meV_per_magnetic_atom": 0.2}]}, "structure": {"cell": {"a": 6.729, "c": 6.564}, "sites": [["Gd", "3a", 0.0008, 0.4196, 0], ["Si", "3a", 0.0014, 0.4234, 0.4976], ["B", "3a", 0.1177, 0.1003, 0.3653], ["O", "3a", 0.0725, 0.015, 0.5708], ["O", "3a", 0.141, 0.3348, 0.3488], ["O", "3a", 0.1493, 0.6102, 0.668], ["O", "3a", 0.3561, 0.1588, 0.3082], ["O", "3a", 0.5214, 0.3842, 0.6645]], "relaxed_in": "r²SCAN", "starting_structure": "a calculated one from the Open Quantum Materials Database"}, "ground_state": {"method": "r²SCAN", "program": "dft", "energy_above_hull_meV_per_atom": 1}, "notes_on_the_results": {"notes": ["By their coarse meshes of k-points, the list's energies can be several meV off.", "The lowest orders that were compared lie within 1 meV per magnetic atom of each other, so in this method the crystal would order only below about 10 K, if at all, unless other pairs of spins couple more strongly.", "Learned potentials relaxed some other structures of this formula and put them higher, and DFT didn't calculate them, so one may still be lower.", "The magnetic order is undecided, since the lowest states are too close to rank with confidence. One of them has opposed spins and no net moment, and the values are for another.", "This is the lowest state found from nine collinear starts. The list's distances and energies, per Gd, are from rougher runs with fewer k-points, on the structure relaxed from parallel spins. With the full k-points, and relaxed only where that promised a gain, the best other state lies 0.1 meV per Gd higher. The list leaves out further states, from +0.1 up."]}}